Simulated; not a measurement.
{"formula": "PbZrO3", "space_group": "Pbam", "property": "a dopant's or impurity's charge states, levels and formation energy", "of": {"defect": "F on O's site", "site": ["O", "4g", 0.1987, 0.9032, 0]}, "series": ["Guests on O's site in PbZrO3 (Pbam)", "F on O's site in different crystals"], "results": {"r²SCAN": {"method": {"name": "r²SCAN supercell at one k-point, searched from several starting structures in PBEsol, corrected for its size, and set against HSE06's band edges, with the energies of the states that are stable or nearly so from a larger supercell of 160 atoms", "program": "VASP 6.6.1 for the supercells and the alignment of the band edges, and our DFT code for the host's permittivities, gap in HSE06 and competing phases, with our own scripts for the search, the relaxations and the size correction", "known_error": "As it's run here, 16 levels of single donors were 0.12 eV from measured ones on average, or 39% of their mean depth. It gave no value for 4 more, which may be the harder ones. The tests of the method as it's run here weren't blind: the calculation, and our rules for which values count, were refined after results on those cases had been seen, though nothing was fitted to them. With earlier builds and no larger supercell, a blind test missed our pass mark on 20 donors, whose depths were 0.15 eV from measured ones on average (75% of the mean depth). Formation energies were checked only for 8 interstitial 3d metals in Si, and were 0.43 eV (16%) from measured ones on average, and mostly too low.", "formation_energies": "They are VASP's, all lowered by 0.06 eV, which is our DFT code's difference from it on single points at a charge of +1, each with its own elements. That is because VASP's PAW files here are lighter."}, "values": {"host_band_gap_in_HSE06_eV": 3.85, "stable_charges": [1, -1], "further_charges_may_be_stable": true, "transition_levels": [{"charges": "+1/-1", "above_valence_band_eV": 3.56, "below_conduction_band_eV": 0.3}], "formation_energy_with_fermi_level_at_valence_band_top_eV": {"+1": -1.83, "-1": 5.28}, "formation_energy_with_fermi_level_in_mid_gap_eV": 0.1, "growth_for_these_energies": {"favours_the_defect": "most", "chemical_potentials_from_elements_at_0_K_eV": {"F": -3.87, "O": -2.49}, "in_equilibrium_with": ["the phases into which the crystal would decompose, in its place", "elemental Pb", "solid PbO from the Materials Project", "solid Pb₂OF₂ from the Materials Project"]}}, "bader_charges": {"method": "Bader's partition of r²SCAN's density in our DFT code, on VASP's structures and spins, in units of e. They are usually much smaller than formal charges.", "by_the_cell's_charge": {"+1": {"guest": -0.84, "atom_that_it_replaces": -1.35, "nearest_neighbours": [{"element": "Zr", "count": 2, "mean_charge": 2.68, "in_the_perfect_crystal": 2.67}]}, "−1": {"guest": -0.85, "atom_that_it_replaces": -1.35, "nearest_neighbours": [{"element": "Pb", "count": 2, "mean_charge": 1.4, "in_the_perfect_crystal": 1.37}, {"element": "Zr", "count": 2, "mean_charge": 2.59, "in_the_perfect_crystal": 2.67}, {"element": "O", "count": 2, "mean_charge": -1.34, "in_the_perfect_crystal": -1.35}]}, "−3": {"guest": -0.86, "atom_that_it_replaces": -1.35, "nearest_neighbours": [{"element": "Pb", "count": 1, "mean_charge": 1.38, "in_the_perfect_crystal": 1.37}, {"element": "Zr", "count": 2, "mean_charge": 2.56, "in_the_perfect_crystal": 2.67}, {"element": "O", "count": 2, "mean_charge": -1.34, "in_the_perfect_crystal": -1.35}]}}}, "second_code": {"method": "Our DFT code repeated the stable states in r²SCAN as single points on VASP's structures and spins, with its own PAW files and its own energies of the elements. It then searched each for a lower electronic state, with the spin free and the atoms held. The structures, the band edges, any change in a larger supercell and any hydrogen-like estimate are taken from the first calculation, so those aren't checked.", "levels_above_valence_band": {"(+1/−1)": {"VASP_eV": 3.56, "dft_eV": 3.56, "difference_as_percent_of_the_gap": 0.1}}, "formation_energy_from_the_elements_in_mid_gap": {"VASP_eV": -1.22, "dft_eV": -1.28, "difference_as_percent": -4.9}, "search_by_charge": {"+1": "It found no state more than 0.05 eV lower.", "−1": "It found no state more than 0.05 eV lower.", "−3": "It found no state more than 0.05 eV lower."}}}, "HSE06": {"method": {"name": "HSE06 supercell at one k-point, with the atoms relaxed from where r²SCAN left them after a search in PBEsol, and corrected for its size, with r²SCAN's changes of energy in a larger supercell of 160 atoms", "program": "Our DFT code, after the semilocal runs in VASP 6.6.1, with our own scripts for the search, the relaxations and the size correction", "known_error": "As it's run here, 19 levels of single donors were 0.10 eV from measured ones on average, or 32% of their mean depth. It gave no value for 1 more, which may be the harder ones. The tests of the method as it's run here weren't blind: the calculation, and our rules for which values count, were refined after results on those cases had been seen, though nothing was fitted to them. With an earlier build of VASP, no larger supercell and the atoms held, a blind test missed our pass mark on 20 donors, whose depths were 0.13 eV from measured ones on average (59% of the mean depth)."}, "values": {"host_band_gap_eV": 3.93, "stable_charges": null, "transition_levels": null}}, "DD-RSH-CAM": {"method": {"name": "DD-RSH-CAM supercell at one k-point, with the atoms relaxed from where r²SCAN left them after a search in PBEsol, and corrected for its size, with r²SCAN's changes of energy in a larger supercell of 160 atoms", "program": "Our DFT code, after the semilocal runs in VASP 6.6.1, with our own scripts for the search, the relaxations and the size correction", "known_error": "As it's run here, 20 levels of single donors were 0.15 eV from measured ones on average, or 50% of their mean depth, and mostly too deep. The tests of the method as it's run here weren't blind: the calculation, and our rules for which values count, were refined after results on those cases had been seen, though nothing was fitted to them. With an earlier build of VASP, no larger supercell and the atoms held, a blind test missed our pass mark on 17 donors, whose depths were 0.19 eV from measured ones on average (79% of the mean depth)."}, "values": {"stable_charges": null, "transition_levels": null}}}, "agreement": "This defect has settled charges or levels only in r²SCAN, so no other functional confirms them.", "formation_energy_from_the_elements_in_mid_gap": {"about": "The guest comes from its element at 0 K, and any atom that it replaces returns to its own, so no compound limits their chemical potentials. The Fermi level is in the middle of HSE06's gap, and each method has its own lowest charge there. The elements have r²SCAN's structures and magnetic orders in each method, but for weak moments and moves worth under 0.05 eV, and any change that r²SCAN found in a larger supercell is added in each. Unless it's noted otherwise, the r²SCAN and rev-vdW-DF2 values are VASP's, shifted by our DFT code's difference from it on single points in r²SCAN. The HSE06 value comes from the same code and supercells as its levels, with no dispersion forces. The rev-vdW-DF2 value comes from single points in VASP on r²SCAN's structures and spins, at each charge within 0.5 eV of the lowest in r²SCAN. HSE06's and rev-vdW-DF2's formation energies haven't been checked against measurements.", "r²SCAN": {"program": "VASP, shifted towards our DFT code", "charge": 1, "energy_eV": -1.28}, "HSE06": {"no_value": "It isn't settled in this method."}, "rev-vdW-DF2": {"program": "VASP, shifted towards our DFT code", "charge": 1, "energy_eV": -1.05}, "agreement": {"on_the_sign": "they agree", "spread_eV": 0.23, "spread_as_percent_of_the_mean_size": 20}}, "explaining_quantities": {"about": "These are for the first supercell, and the charges that came out stable, except those whose energy is only an estimate. Each functional relaxes from the last one's structure, and stops once it's predicted to gain under 8 meV more (16 in r²SCAN, after its first step), so distances may be a few hundredths of an Å off its own minimum, or still the last one's. One k-point can split bonds that should be equal, by as much as 6% for a soft centre in a narrow gap, and so a splitting of that size doesn't show a real distortion. A guest's move off its site may be false too. Orbitals are Kohn–Sham ones at the supercell's one k-point, which misses the band edges, and count from that functional's own valence-band top with no correction for the cell's charge, so they aren't transition levels. The nearest atoms needn't all be bonded.", "host_band_edges_on_r²SCAN's_structure_with_the_mean_potentials_aligned": {"r²SCAN": {"valence_band_top_eV": 0.0, "conduction_band_bottom_eV": 3.27}, "HSE06": {"valence_band_top_eV": -0.44, "conduction_band_bottom_eV": 3.41}}, "host_static_permittivity_in_r²SCAN_principal_values": [45.6, 101.4, 156.6], "r²SCAN": {"moments_and_shares": "within VASP's atomic spheres", "nearest_atoms_of_the_replaced_atom_Å": {"Zr": [2.11, 2.11], "Pb": [2.42]}, "by_charge": {"+1": {"nearest_atoms_Å": {"Zr": [2.21, 2.21], "Pb": [2.79]}, "guest_off_its_site_Å": 0.2, "largest_move_of_a_host_atom_Å": 0.25, "the_cell's_moment_μB": 0, "highest_filled_orbital": {"eV": -0.24, "percent_on_the_guest": 0}, "lowest_empty_orbital": {"eV": 3.83, "percent_on_the_guest": 1}}, "-1": {"nearest_atoms_Å": {"Zr": [2.22, 2.23], "O": [2.58, 2.58], "Pb": [2.6, 2.65]}, "guest_off_its_site_Å": 1.26, "largest_move_of_a_host_atom_Å": 0.38, "the_cell's_moment_μB": 0, "highest_filled_orbital": {"eV": 2.15, "percent_on_the_guest": 4}, "lowest_empty_orbital": {"eV": 3.71, "percent_on_the_guest": 0}}, "-3": {"is_settled": false, "nearest_atoms_Å": {"Zr": [2.25, 2.25], "O": [2.61, 2.62], "Pb": [2.67]}, "guest_off_its_site_Å": 1.08, "largest_move_of_a_host_atom_Å": 0.67, "the_cell's_moment_μB": 0, "highest_filled_orbital": {"eV": 2.16, "percent_on_the_guest": 0}, "lowest_empty_orbital": {"eV": 3.8, "percent_on_the_guest": 0}}}}, "HSE06": {"moments_and_shares": "Hirshfeld's and Voronoi's, in our DFT code", "nearest_atoms_of_the_replaced_atom_Å": {"Zr": [2.11, 2.11], "Pb": [2.38]}, "by_charge": {"+1": {"is_settled": false, "nearest_atoms_Å": {"Zr": [2.21, 2.21], "O": [2.82]}, "guest_off_its_site_Å": 0.2, "largest_move_of_a_host_atom_Å": 0.27, "the_cell's_moment_μB": 0, "highest_filled_orbital": {"eV": -0.3, "percent_on_the_guest": 0}, "lowest_empty_orbital": {"eV": 4.48, "percent_on_the_guest": 3}}, "-3": {"is_settled": false, "nearest_atoms_Å": {"Zr": [2.25, 2.25], "O": [2.61, 2.61], "Pb": [2.7]}, "guest_off_its_site_Å": 1.07, "largest_move_of_a_host_atom_Å": 0.64, "the_cell's_moment_μB": 0, "highest_filled_orbital": {"eV": 2.42, "percent_on_the_guest": 1}, "lowest_empty_orbital": {"eV": 4.44, "percent_on_the_guest": 1}}}}, "DD-RSH-CAM": {"moments_and_shares": "Hirshfeld's and Voronoi's, in our DFT code", "nearest_atoms_of_the_replaced_atom_Å": {"Zr": [2.09, 2.09], "Pb": [2.35]}, "by_charge": {"+1": {"is_settled": false, "nearest_atoms_Å": {"Zr": [2.18, 2.19], "O": [2.8]}, "guest_off_its_site_Å": 0.24, "largest_move_of_a_host_atom_Å": 0.35, "the_cell's_moment_μB": 0, "highest_filled_orbital": {"eV": -0.43, "percent_on_the_guest": 0}, "lowest_empty_orbital": {"eV": 4.92, "percent_on_the_guest": 2}}, "-3": {"is_settled": false, "nearest_atoms_Å": {"Zr": [2.25, 2.25], "O": [2.61, 2.61], "Pb": [2.72]}, "guest_off_its_site_Å": 1.08, "largest_move_of_a_host_atom_Å": 0.59, "the_cell's_moment_μB": 0, "highest_filled_orbital": {"eV": 2.52, "percent_on_the_guest": 1}, "lowest_empty_orbital": {"eV": 4.92, "percent_on_the_guest": 0}}}}}, "structure": {"host": {"relaxed_in": "r²SCAN", "relaxed_by": "our DFT code", "cell": {"a": 5.916, "b": 11.826, "c": 8.22}, "sites": [["Pb", "4g", 0.2027, 0.1301, 0], ["Pb", "4h", 0.1936, 0.1242, 0.5], ["Zr", "8i", 0.2397, 0.3762, 0.2504], ["O", "4e", 0, 0, 0.2963], ["O", "4f", 0, 0.5, 0.2687], ["O", "4g", 0.1987, 0.9032, 0], ["O", "4h", 0.2235, 0.8446, 0.5], ["O", "8i", 0.0328, 0.2382, 0.2205]], "starting_structure": "a measured one from the Crystallography Open Database"}, "defect_in_r²SCAN": {"supercell_vectors_Å": [[-5.916, 0.0, 8.22], [5.916, 0.0, 8.22], [0.0, 11.826, 0.0]], "the_16_nearest_atoms_from_the_guest_by_charge_Å": {"+1": [["Zr", 0.11, -0.35, -2.18], ["Zr", 0.11, -0.35, 2.18], ["Pb", -0.22, 2.78, -0.01], ["O", -1.5, -1.69, 1.69], ["O", -1.51, -1.68, -1.69], ["Pb", -2.81, -0.5, 0.0], ["O", -1.33, 1.17, -2.38], ["O", 1.65, 1.05, 2.23], ["O", 1.66, 1.04, -2.23], ["O", -1.33, 1.17, 2.39], ["O", 1.39, -1.94, 1.82], ["O", 1.38, -1.95, -1.82], ["Pb", 0.35, -3.21, 0.0], ["Pb", 3.26, -0.38, 0.0], ["O", -2.6, 2.36, 0.0], ["O", 3.36, 2.25, 0.0]], "-1": [["Zr", -0.67, 0.42, 2.08], ["Zr", -0.67, 0.42, -2.08], ["O", 0.6, -1.23, -2.18], ["O", 0.62, -1.22, 2.19], ["Pb", -0.47, -2.55, -0.03], ["Pb", 2.62, 0.42, 0.0], ["O", 0.72, 1.95, -2.07], ["O", 0.7, 1.96, 2.06], ["O", -2.25, -0.94, 1.67], ["O", -2.26, -0.93, -1.68], ["Pb", -3.23, 0.59, 0.0], ["Pb", -1.01, 3.16, -0.01], ["O", 1.95, -2.69, 0.0], ["O", -2.23, 1.9, -2.45], ["O", -2.25, 1.88, 2.47], ["Zr", 2.33, -2.5, 2.07]], "-3, not settled": [["Zr", -0.68, -0.64, 2.05], ["Zr", -0.68, -0.64, -2.05], ["O", 0.79, 0.81, 2.36], ["O", 0.79, 0.81, -2.36], ["Pb", 2.48, -0.97, 0.0], ["Pb", -0.98, 2.65, 0.0], ["O", 0.58, -2.26, 1.76], ["O", 0.57, -2.26, -1.76], ["O", 2.49, 2.0, 0.0], ["Pb", -3.03, -1.19, 0.0], ["O", -2.08, 0.92, -2.38], ["O", -2.09, 0.91, 2.38], ["Pb", -0.69, -3.45, 0.0], ["Zr", 2.18, 2.22, -2.09], ["Zr", 2.18, 2.22, 2.09], ["O", -2.41, -1.95, 2.32]]}}}, "notes": {"on all the methods": ["The perfect crystal gains by a distortion that a defect or a carrier set off in another calculation, so it is probably unstable at 0 K. These numbers count from the undistorted form, and a state whose cell has taken up that distortion comes out too low.", "Charges from +1 to −3 were calculated, in a supercell of 80 atoms whose images lie 10.1 Å apart. There, at one mean-value k-point, away from Γ, VASP relaxed 122 defect structures with PBEsol, and then, with r²SCAN, the best at each charge that the defect held. A relaxation stops, often at its first step in the second functional, once it is predicted to gain under 4 meV more in the first or 8 meV in the second (16 after its first step), and that gain is counted. One that runs out of steps may have up to 50 meV left. The size correction (after Kumagai and Oba) uses a static permittivity of 46 to 157 by axis. Of the structures in PBEsol, 52 began from random distortions on the reported site, at charges of +1, 0, −1, −2 and −3, and three of these came to no usable end. Where PBEsol left other forms near the best there, the lowest few were relaxed in r²SCAN too. Last, six in PBEsol began from the best structure of a nearby charge. That stage found no clearly lower state that is counted. Each of three sites of O had its own search through the charges. The numbers here are for the site O3, on which the defect costs least in r²SCAN, to within 0.05 eV, at a charge of −3. Of the five sites that O has, only three were calculated.", "An element's sites are numbered in the order in which the structure lists them.", "Every value leaves out spin–orbit coupling, which in r²SCAN narrows the host's gap by 0.29 eV (9%).", "The host was relaxed with its symmetry kept. On a coarser k-mesh that both codes took, VASP's gap with the supercell's PAW files differs from our DFT code's in HSE06 by +0.016 eV (+0.4%), and in DD-RSH-CAM by +0.048 eV (+1.1%). The conduction-band bottom is set by our DFT code's gap, so depths below it from VASP's cells would change by as much against VASP's own.", "DD-RSH-CAM's share of exact exchange comes from the electronic permittivity in r²SCAN, and wasn't made self-consistent. Fitted to the screening in the random-phase approximation on r²SCAN's bands, its inverse range is 1.36 Å⁻¹.", "The search can still miss a lower structure. In 91 settled defects of a random sample, twelve further random starting structures at each charge that they held lowered the least energy at some Fermi level by over 0.1 eV in 11, in r²SCAN's first supercell. The median of those falls was 0.4 eV (17% of the gap), and the largest 1.9 eV. Counting unstable charges too, 27 of 424 states fell by over 0.1 eV. This record's values include no such further random structures.", "To scale any error here, 0.1 eV is 2.6% of this crystal's gap in HSE06. The tests and other runs of ours that the methods' notes cite mostly used earlier builds of the programs."], "on r²SCAN": ["Aligned by the mean electrostatic potential, HSE06's valence-band top lies 0.45 eV below r²SCAN's, and its conduction-band bottom 0.14 eV above r²SCAN's, whose gap is 3.27 eV with the supercell's settings. Unless it is said below, a deep level stays put while those edges move, so its depth changes by that edge's shift.", "With r²SCAN, VASP also relaxed the states that are stable or nearly so in a larger supercell, of 160 atoms whose images lie 14.4 Å apart, and corrected them likewise. That changed their energies by −0.02 eV at +1, +0.07 eV at 0, +0.09 eV at 0 with the electron trapped, +0.02 eV at 0 with the electron trapped in another way, +0.04 eV at −1, +0.12 eV at −2 and +0.12 eV at −3. The results include those changes, while the structures and the relaxation that follows a capture are the first cell's. Any other charge takes the change of the nearest one that was repeated without a trapped carrier. Counting from the valence-band top, the first cell alone gave (+1/−1) at 3.53 eV; (−1/−3) at 3.53 eV. Not all of that is settled.", "The level (+1/−1) takes more than one electron at once (negative U), and there the charge 0 lies 0.11 eV higher with its electron self-trapped (and its self-interaction taken out).", "At a charge of +1, it has 2 Zr at 2.21 Å, where O had 2 Zr at 2.11 Å and 1 Pb at 2.41 Å (of which 1 Pb is now 2.86 Å away). At a charge of −1, it has 2 Zr at 2.22 Å, 2 O at 2.58 Å and 2 Pb at 2.60 to 2.65 Å, where O had 2 Zr at 2.11 Å and 1 Pb at 2.41 Å (of which 1 Pb is now 3.28 Å away), and lies 1.3 Å off the site. At a charge of −3, it has 2 Zr at 2.25 Å, 2 O at 2.61 Å and 1 Pb at 2.67 Å, where O had 2 Zr at 2.11 Å and 1 Pb at 2.41 Å (of which 1 Pb is now 3.26 Å away), and lies 1.1 Å off the site.", "These energies put the crystal 34 meV per atom above its competing phases of other formulas, so it is taken as level with them, which narrows the chemical potentials' range or fixes them.", "The following capture's numbers are only for information, and aren't settled, since the energy of one of its two charges isn't. At a charge of −3 the defect can capture a hole from the valence-band top, which frees 3.13 eV. The atoms then move, by 5.0 amu^½ Å in mass-weighted distance, and give 0.76 eV to phonons, so the emission peaks at 2.37 eV. Of that relaxation, 0.28 eV is the correction for the cell's size, mostly for the ions' polarisation beyond it. The motion and its forces are only those within the cell. By the forces that set off that motion, the phonons' mean energy is 43 meV, and so the Huang–Rhys factor is 18. That makes the band 0.43 eV wide at half its height in the cold, and 0.52 eV at 300 K. The two states' parabolas cross 1.9 eV up, which is the classical barrier to capture without light. Any error in HSE06's gap passes into these energies. This capture is at the level (−2/−3), 3.13 eV above the valence-band top and 0.72 eV below the conduction-band bottom. That isn't among the levels above, since the state at a charge of −2 misses being stable by 0.44 eV where it comes nearest. In that state, with one unpaired electron and 49% of the atoms' spin on two Pb, it has 2 Zr at 2.26 Å, 2 O at 2.62 Å and 1 Pb at 2.66 Å, where O had 2 Zr at 2.11 Å and 1 Pb at 2.41 Å (of which 1 Pb is now 3.31 Å away), and lies 1.1 Å off the site.", "At a charge of −3 at least one starting structure didn't settle, or moved atoms too far out for this cell, and is left out.", "The levels on the other sites are only for information, and are from r²SCAN's energies in the first supercell, counted from HSE06's valence-band top. On O1 it costs 0.24 eV less in mid-gap, and has (+1/0) at 3.69 eV; (0/−1) at 3.85 eV. On O2 it costs 0.02 eV less in mid-gap, and has (+1/0) at 3.60 eV; (0/−3) at 3.61 eV.", "A charge more negative than −1 would be unusual for this defect, and isn't counted. Its last electrons may be trapped on the host's atoms beside it. Whether a charge more negative than −1 is stable isn't known, since that turns on an energy that this method can't give.", "These numbers aren't settled, and are only for information. With the Fermi level at the valence-band top, the formation energy came out at 9.30 eV at a charge of −2 and 12.43 eV at −3. Counted from the valence-band top, the runs put the level (−1/−3) at 3.57 eV.", "With the Fermi level at the valence-band top, the formation energy is 1.84 eV at a charge of 0. By these runs that charge is never stable.", "F₂ and O₂ are taken as no richer than at 1000 K and 1 bar, and all else is at 0 K. With the Fermi level less than 1.83 eV above the valence-band top its energy is below zero, so it would form until it had pushed the Fermi level back.", "In such a compound of Pb, HSE06's gap may be too wide as well as too narrow, and the levels' depths err with it. The edges' error also passes into the formation energies of charged states, and of those with a shallow or localised carrier.", "The chemical potentials rest on energies at 0 K in r²SCAN, by our DFT code, of the elements, the host and any competing phases, each relaxed within its symmetry and searched for lower magnetic states in small cells. Those phases were picked from lists of known and predicted crystals by earlier calculations and learned potentials' estimates, so one may have been missed. Unmeasured cells that seem to be only the host with a little of the guest weren't counted.", "Between the charges +1 and −1 this F's Bader charge changes by only 0.01 e, so the carriers that make that difference probably lie mostly on the host's atoms.", "Between the charges −1 and −3 this F's Bader charge changes by only 0.01 e, so the carriers that make that difference probably lie mostly on the host's atoms.", "Only the nearest neighbours are listed, so longer bonds may be left out."], "on HSE06": ["Our DFT code then relaxed the perfect cell and six of the defect's structures in HSE06, on the same lattice. The perfect cell's atoms moved by up to 0.05 Å, which gained 0.08 eV, and the defect's structures were given the same moves beforehand. The valence-band top and the gap of 3.92 eV are HSE06's by our DFT code for the crystal's own cell, whose atoms were relaxed likewise, but on a k-mesh and with its symmetry kept. That widened the gap by 0.07 eV.", "The study in r²SCAN has these doubts. A charge more negative than −1 would be unusual for this defect, and isn't counted. Its last electrons may be trapped on the host's atoms beside it. Whether a charge more negative than −1 is stable isn't known, since that turns on an energy that this method can't give. The hybrid started only from its structures, so a level beside a charge of −3 isn't settled here either.", "At each structure's end our DFT code searched for a lower electronic state, with the net spin free. The atoms were held in that search, so it can miss a state that is lower only once they have moved. For the states that count it found none more than 0.03 eV lower.", "With r²SCAN, VASP also relaxed the states that are stable or nearly so in a larger supercell, of 160 atoms whose images lie 14.4 Å apart, and corrected them likewise. That changed their energies by −0.02 eV at +1, +0.09 eV at 0, +0.04 eV at −1, +0.12 eV at −2 and +0.12 eV at −3. HSE06 wasn't run in that cell, and its energies at those charges are given the same changes. Any other charge takes the change of the nearest one that was repeated without a trapped carrier. Where its own electron is spread and not trapped, that state takes the change of the one without it.", "As the Fermi level rises through the gap, the defect's charge seems to go from +1 to −3. (+1/−3) isn't settled, and came out 3.56 eV above the valence-band top and 0.36 eV below the conduction-band bottom. It takes more than one electron at once (negative U), and there the charge 0 lies 0.36 eV higher by a hydrogen-like estimate, −1 lies 0.02 eV higher and −2 lies 0.42 eV higher.", "Counting from the valence-band top, the study from r²SCAN's energies, in HSE06's gap of 3.85 eV on r²SCAN's structure, has (+1/−1) at 3.56 eV; (−1/−3) at 3.57 eV. Not all of that study's levels are settled.", "At a charge of +1, it has 2 Zr at 2.21 Å, where O had 2 Zr at 2.11 Å and 1 Pb at 2.37 Å (of which 1 Pb is now 2.83 Å away). At a charge of −3, it has 2 Zr at 2.25 Å, 2 O at 2.61 Å and 1 Pb at 2.70 Å, where O had 2 Zr at 2.11 Å and 1 Pb at 2.37 Å (of which 1 Pb is now 3.20 Å away), and lies 1.1 Å off the site.", "At a charge of −1 it can rearrange, but the best such structure that was found misses being stable by 0.02 eV where it comes nearest: it has 2 Zr at 2.23 Å, 2 O at 2.58 Å and 2 Pb at 2.59 to 2.67 Å, where O had 2 Zr at 2.11 Å and 1 Pb at 2.37 Å (of which 1 Pb is now 3.25 Å away), and lies 1.3 Å off the site.", "The defect's own relaxation in HSE06 gained 0.03 eV at +1, 0.04 eV at 0, 0.03 eV at −1, 0.03 eV at −2 and 0.05 eV at −3.", "The following capture's numbers are only for information, and aren't settled, since one of its two states isn't counted as stable. At a charge of −3 the defect can capture a hole from the valence-band top, which frees 3.14 eV. The atoms then move, by 4.9 amu^½ Å in mass-weighted distance, and give 0.79 eV to phonons, so the emission peaks at 2.35 eV. Of that relaxation, 0.30 eV is the correction for the cell's size, mostly for the ions' polarisation beyond it. The motion and its forces are only those within the cell. By the forces that set off that motion, the phonons' mean energy is 43 meV, and so the Huang–Rhys factor is 18. That makes the band 0.43 eV wide at half its height in the cold, and 0.52 eV at 300 K. The two states' parabolas cross 1.8 eV up, which is the classical barrier to capture without light. Any error in HSE06's gap passes into these energies. This capture is at the level (−2/−3), 3.14 eV above the valence-band top and 0.79 eV below the conduction-band bottom. That isn't among the levels above, since the state at a charge of −2 misses being stable by 0.42 eV where it comes nearest. In that state, with one unpaired electron and 49% of the atoms' spin on two Pb, it has 2 Zr at 2.26 Å, 2 O at 2.61 Å and 1 Pb at 2.69 Å, where O had 2 Zr at 2.11 Å and 1 Pb at 2.37 Å (of which 1 Pb is now 3.27 Å away), and lies 1.1 Å off the site.", "At a charge of −3 at least one starting structure didn't settle, or moved atoms too far out for this cell, and is left out.", "The levels on the other sites are only for information, and are from r²SCAN's energies in the first supercell, counted from HSE06's valence-band top. On O1 it costs 0.24 eV less in mid-gap, and has (+1/0) at 3.69 eV; (0/−1) at 3.85 eV. On O2 it costs 0.02 eV less in mid-gap, and has (+1/0) at 3.60 eV; (0/−3) at 3.61 eV.", "In such a compound of Pb, HSE06's gap may be too wide as well as too narrow, and the levels' depths err with it.", "Only the nearest neighbours are listed, so longer bonds may be left out."], "on DD-RSH-CAM": ["Our DFT code then relaxed the perfect cell and six of the defect's structures in DD-RSH-CAM, on the same lattice. The perfect cell's atoms moved by up to 0.17 Å, which gained 0.35 eV, and the defect's structures were given the same moves beforehand. The valence-band top and the gap of 4.42 eV are DD-RSH-CAM's by our DFT code for the crystal's own cell, whose atoms were relaxed likewise, but on a k-mesh and with its symmetry kept. That widened the gap by 0.08 eV. DD-RSH-CAM's share of exact exchange falls from 100% at short range to 18% at long range, which is the inverse of the crystal's electronic permittivity, and is half way between at 0.4 Å. Where a band edge is made of d levels whose shell isn't full, DD-RSH-CAM's gap can be far too wide: by 1 to 3 eV in the monoxides from MnO to NiO (Liu et al., 2020, J. Phys.: Condens. Matter 32, 015502). In our tests it is 0.7 eV too wide in TiO₂, whose shell is empty, and in LiCoO₂, whose cobalt has no moment, it is 6.5 eV where HSE06 gives 4.2.", "At each structure's end our DFT code searched for a lower electronic state, with the net spin free. The atoms were held in that search, so it can miss a state that is lower only once they have moved. For the states that count it found none more than 0.03 eV lower.", "With r²SCAN, VASP also relaxed the states that are stable or nearly so in a larger supercell, of 160 atoms whose images lie 14.4 Å apart, and corrected them likewise. That changed their energies by −0.02 eV at +1, +0.09 eV at 0, +0.04 eV at −1, +0.12 eV at −2 and +0.12 eV at −3. DD-RSH-CAM wasn't run in that cell, and its energies at those charges are given the same changes. Any other charge takes the change of the nearest one that was repeated without a trapped carrier. Where its own electron is spread and not trapped, that state takes the change of the one without it.", "Its levels in DD-RSH-CAM aren't settled, since the perfect crystal itself gains 0.34 eV in that hybrid, on r²SCAN's lattice, by the distortion that the defect sets off.", "Counting from the valence-band top, the study from r²SCAN's energies, in HSE06's gap of 3.9 eV, has (+1/−1) at 3.56 eV; (−1/−3) at 3.57 eV. That puts (+1/−1) 0.30 eV and (−1/−3) 0.28 eV below HSE06's conduction-band bottom. Not all of that study's levels are settled.", "These further numbers aren't settled. By DD-RSH-CAM's own states, at +1, 0, −1, −2 and −3, (+1/−3) lies 0.55 eV below the conduction-band bottom, and the metastable (+1/0) lies 0.41 eV below the conduction-band bottom."]}, "run_times": ["HSE06 single point, with a search for lower states, in our DFT code, 2 runs (80 atoms): 634 to 677 s each on 8 vCPUs (AMD EPYC).", "HSE06 relaxation, with a search for lower states, in our DFT code, 7 runs (80 atoms): 564 to 2,814 s each on 8 vCPUs (AMD EPYC, Intel Xeon).", "HSE06 band edges of the host in our DFT code (40 atoms): 43 s on 16 vCPUs (AMD EPYC).", "HSE06 relaxation of the host's own cell in our DFT code (40 atoms): 519 s on 8 vCPUs (Intel Xeon).", "HSE06 band edges of the host in our DFT code (40 atoms): 272 s on 8 vCPUs (Intel Xeon).", "DD-RSH-CAM single point, with a search for lower states, in our DFT code (80 atoms): 1,486 s on 8 vCPUs (Intel Xeon).", "DD-RSH-CAM relaxation, with a search for lower states, in our DFT code, 8 runs (80 atoms): 1,945 to 12,571 s each on 8 vCPUs (AMD EPYC, Intel Xeon).", "DD-RSH-CAM band edges of the host in our DFT code (40 atoms): 105 s on 16 vCPUs (AMD EPYC).", "DD-RSH-CAM relaxation of the host's own cell in our DFT code (40 atoms): 431 s on 8 vCPUs (AMD EPYC).", "DD-RSH-CAM band edges of the host in our DFT code (40 atoms): 444 s on 8 vCPUs (Intel Xeon).", "HSE06 single point of a reference in our DFT code, 2 runs (2 atoms): 5 to 10 s each on 8 vCPUs (AMD EPYC).", "r²SCAN single point, with a search for lower states, in our DFT code, 4 runs (80 atoms): 66 to 165 s each on 8 vCPUs (AMD EPYC).", "r²SCAN single point of a reference in our DFT code, 2 runs (2 atoms): 5 to 12 s each on 8 vCPUs (AMD EPYC).", "G₀W₀ of the host in our DFT code (40 atoms): 116 s on 16 vCPUs (AMD EPYC).", "G₀W₀ of a doped supercell in our DFT code, 2 runs (80 atoms): 365 to 416 s each on 16 vCPUs (AMD EPYC, Intel Xeon)."]}